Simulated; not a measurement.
{"formula": "Sr2Mg2GeSi", "space_group": "P-6m2", "property": "refractive index and optical absorption", "method": {"name": "r²SCAN by independent particles, moved to HSE06's gap, without excitons, local fields, phonons or spin–orbit coupling", "program": "dft", "known_error": "In our tests on 54 crystals with direct gaps over 1.2 eV, it missed the refractive index measured below the gap by 3% on average, while Abbe numbers were about a quarter too high, and absorption near the edge was often only half the measured."}, "caution": "The crystal's structure or ground state is in some doubt; see the notes after the results.", "values": {"refractive_index_at_long_wavelengths": 4.04, "electronic_permittivity": 16.3, "refractive_index_at_589_nm": 3.47, "refractive_index_at_589_nm_by_polarisation": {"across c": 4.08, "along c": 2.28}, "birefringence_at_long_wavelengths": 0.451, "birefringence_at_589_nm": 1.802, "abbe_number": null, "onset_of_direct_absorption_at_1_per_μm_eV": 0.74, "onset_above_band_gap_eV": 0.45, "onset_of_direct_absorption_at_10_per_μm_eV": 1.45, "direct_absorption_at_589_nm_per_μm": 74, "efficiency_of_an_ideal_solar_cell_0.5_μm_thick_by_direct_absorption_percent": 3.6}, "structure": {"cell": {"a": 4.631, "c": 8.719}, "sites": [["Sr", "2g", 0, 0, 0.2492], ["Mg", "1c", "1/3", "2/3", 0], ["Mg", "1f", "2/3", "1/3", 0.5], ["Ge", "1d", "1/3", "2/3", 0.5], ["Si", "1e", "2/3", "1/3", 0]], "relaxed_in": "r²SCAN", "starting_structure": "a calculated one from the Open Quantum Materials Database"}, "ground_state": {"method": "r²SCAN", "program": "dft", "energy_above_hull_meV_per_atom": 74, "magnetic_order": "none"}, "notes_on_the_results": {"notes": ["Every transition is moved up by 0.08 eV, which makes the least direct gap 0.71 eV, as in HSE06. The band gap in HSE06 is 0.29 eV, and without phonons nothing is absorbed between the two.", "The transition across r²SCAN's least direct gap, at Γ, is allowed: its Kane energy 2|p|²/m is 5.26 eV, as a mean over polarisations (0.00 across c and 16 along c).", "Some polarisation reaches 1 per μm at 0.71 eV, and at 1.38 eV all of them do, a spread of 0.67 eV. By axis, it is first reached at 1.38 eV across c and 0.71 eV along c.", "Up to 8 eV, the mean ε₂, smoothed by 0.1 eV, has a peak of 35 at 1.9 eV.", "Light of 589 nm lies above the direct gap, so the index there is the real part of a complex one, which we haven't tested and which can change fast with the wavelength. The mean index doesn't rise from 656 nm to 486, where it is 5.06 and 2.72, so it has no Abbe number.", "Sunlight (AM1.5G) offers 69.0 mA/cm² above the band gap of 0.29 eV, of which a film 500 nm thick on a mirror, with no reflection at its front, absorbs 58.2 by direct transitions. With only the radiative loss of a perfect absorber with that gap, a film's efficiency would be 3.6%.", "The onsets share the error of HSE06's gap. In our tests on 27 semiconductors to which it gave under 1 eV, HSE06 missed the measured gap by 0.2 eV on average.", "The remaining notes are on the crystal's structure and ground state.", "Another structure of this formula, one from OQMD in space group P4mm, lies 74 meV per atom below the crystal.", "In r²SCAN, a gap as narrow as this crystal's is often half the real one, or less."]}, "run_times": {"this_property": ["HSE06 single point with band energies, 2 runs (6 atoms, 108 k-points): 13 s (bands at 1 k-point) and 20 s (bands at 3 k-points) on 16 vCPUs (AMD EPYC).", "r²SCAN single point with independent-particle optics (6 atoms, 256 k-points, 69 bands, k·p interpolation between the k-points): 35 s on 4 vCPUs (AMD EPYC).", "r²SCAN single point with independent-particle optics (6 atoms, 256 k-points, 1 k-point for the optics, 20 empty bands): 11 s on 4 vCPUs (AMD EPYC).", "Together these used 12 vCPU-minutes."]}}